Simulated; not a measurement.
{"formula": "SrCaTe2", "space_group": "R-3m", "property": "Raman spectrum", "method": {"name": "harmonic modes at Γ, from force constants by displacements in r²SCAN+rVV10, and Born charges and Raman tensors by perturbation theory in r²SCAN, with Placzek's formula for a powder's areas at 532 nm and 300 K, off resonance", "program": "The DFT code, with our own scripts for the modes, their symmetries and their areas", "known_error": "In our tests on 40 insulators, half of 110 measured Raman lines were met within 1.4%, and nine in ten within 7%; the line of largest area was the one that is measured strongest in 8 of 10 crystals (whose spectra we took from memory), and no efficiency was set against a measured one."}, "notes": ["Strongest means of largest area. Widths aren't calculated, and a narrow line may stand taller.", "The values leave out spin–orbit coupling.", "The remaining notes are on the crystal's structure and ground state.", "The gap in r²SCAN+rVV10 is typically 20 to 30% too narrow, by our tests.", "With spin–orbit coupling a gap in r²SCAN+rVV10 is usually too narrow, so it needn't be nearer the real one than the gap without."], "caution": "Some of these results are doubtful; see the notes after them.", "structure": {"cell": {"a": 4.599, "c": 22.555}, "sites": [["Sr", "3a", 0, 0, 0], ["Ca", "3b", 0, 0, 0.5], ["Te", "6c", 0, 0, 0.2458]], "relaxed_in": "r²SCAN+rVV10", "starting_structure": "a calculated one from the Alexandria database"}, "values": {"lines_allowed_by_symmetry": 2, "strongest_line_cm-1": 113, "strongest_line_percent_of_area": 76, "strongest_line_efficiency_1e-9_per_cm_per_sr": 15, "total_efficiency_1e-9_per_cm_per_sr": 19, "lines": [{"frequency_cm-1": 89, "symmetry": "Eg", "area_percent_of_strongest": 31, "kinetic_energy_and_motion": "Te 100%"}, {"frequency_cm-1": 113, "symmetry": "A1g", "area_percent_of_strongest": 100, "kinetic_energy_and_motion": "Te 100%"}], "optical_modes_by_where_symmetry_allows_them": {"Raman": "A1g + Eg", "infrared": "2A2u + 2Eu"}, "mean_electronic_permittivity": 5.65}, "ground_state": {"method": "r²SCAN+rVV10", "program": "dft", "energy_above_hull_meV_per_atom": 6, "magnetic_order": "none"}, "notes_on_the_results": {"notes": ["In the vibration at 113 cm⁻¹, with the largest move of an atom taken as 0.1 Å, the first-order changes of length include +0.06 Å for Ca–Te (3.20 Å long) and −0.06 Å for Sr–Te (3.31 Å long).", "With a least direct gap of only 2.90 eV in r²SCAN+rVV10, the Raman strengths are rough, and in our test a gap of 1.2 eV gave ZnO the wrong strongest line. They grow fast as a gap narrows, so any error in the gap shows in them, and a laser of 2.33 eV that is near the real gap, or above it, gives other strengths, by resonance.", "A separate calculation of its harmonic spectrum, by frozen waves, found no imaginary mode at its own wavevectors."]}, "run_times": {"this_property": ["r²SCAN+rVV10 finite-difference Γ-point phonons with their ground state (4 atoms, 108 k-points): 13 s on 16 vCPUs (AMD EPYC).", "r²SCAN DFPT permittivity and Born charges with their ground state (4 atoms, 108 k-points, further k-points of its own for the field's response): 34 s on 4 vCPUs (AMD EPYC).", "r²SCAN DFPT Raman tensors and χ⁽²⁾ with their ground state (4 atoms, 5×5×5 k-mesh, 7×7×7 k-mesh for the density and further k-points of its own for the field's response): 76 s on 16 vCPUs (Intel Xeon).", "Together these used 26 vCPU-minutes."]}}